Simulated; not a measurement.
{"formula": "Pd14AgAu", "space_group": "Amm2", "property": "magnetic ground state among collinear orders", "method": {"name": "r²SCAN", "program": "dft", "known_error": "On metals with no moment on V to Ni or in an f shell in our tests, it told rightly whether a magnet has a net moment or is an antiferromagnet in 4 of 7, gave moments to 7 of 18 that have no magnetic order, and made weak magnets' moments several times too large. Its competing phases and elements may have used any of our builds. Put on one zero, their energies agreed within 0.13 meV per atom in nine of ten, but about one magnetic run in fifty ended in another state."}, "notes": ["The moments are spins alone, and a site's is that within a sphere whose radius is about 0.4 of its atom's shortest bond.", "A label such as Pd1 counts that element's sites, in the structure's order.", "The values with spin–orbit coupling rest on a further run, with no atom moved and the spins started along c. All the others leave it out."], "caution": "Some of these results are doubtful; see the notes after them.", "structure": {"cell": {"a": 9.162, "b": 5.543, "c": 9.623}, "sites": [["Pd", "2a", 0, 0, 0], ["Pd", "2a", 0, 0, 0.5], ["Pd", "4c", 0.2482, 0, 0.1653], ["Pd", "4c", 0.2488, 0, 0.6652], ["Pd", "4d", 0, 0.2499, 0.2498], ["Pd", "4e", 0.5, 0.2498, 0.0811], ["Pd", "8f", 0.2469, 0.2498, 0.4164], ["Ag", "2b", 0.5, 0, 0.3313], ["Au", "2b", 0.5, 0, 0.8314]], "relaxed_in": "r²SCAN", "starting_structure": "a calculated one from the Alexandria database"}, "values": {"magnetic_order": "ferromagnetic", "kind_of_order_is_decided_in_this_method": true, "net_moment_μB_per_formula_unit": 4.95, "magnetisation_T": 0.24, "site_moments_μB": {"Pd1": 0.42, "Pd2": 0.42, "Pd3": 0.38, "Pd4": 0.35, "Pd5": 0.45, "Pd6": 0.28, "Pd7": 0.35, "Au": 0.04}, "spin_polarisation_at_fermi_level_percent": -68, "with_spin_orbit": {"sizes_of_spin_moments_μB": {"Pd": {"from": 0.26, "to": 0.43}}, "net_spin_moment_μB_per_formula_unit": 4.64}, "without_it_on_the_same_k_points": {"sizes_of_spin_moments_μB": {"Pd": {"from": 0.27, "to": 0.45}}, "net_spin_moment_μB_per_formula_unit": 4.9}, "list_of_orders": [{"order": "parallel spins", "energy_meV_per_magnetic_atom": 0}, {"order": "spins opposed in all of the Pd4–Pd4 pairs at 4.60 Å (0.3 μB on only 6/7 of the Pd)", "energy_meV_per_magnetic_atom": 5.0}, {"order": "no moments", "energy_meV_per_magnetic_atom": 11.6}]}, "ground_state": {"method": "r²SCAN", "program": "dft", "energy_above_hull_meV_per_atom": 23}, "notes_on_the_results": {"notes": ["By their coarse meshes of k-points, the list's energies can be several meV off.", "The polarisation is averaged over about 0.1 eV, and is negative since it favours the minority spin.", "DFT often gives a metal weak moments that the real one lacks, so this one's may not be real.", "This is the lowest state found from 50 collinear starts. The list's distances and energies, per Pd, are from rougher runs with fewer k-points, on the structure relaxed from parallel spins. With the two compared states relaxed and with the full k-points, the best other state lies 5.1 meV per Pd higher."]}}